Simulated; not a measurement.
{"formula": "SnO2Se2Cl8", "space_group": "C2/c", "property": "Mössbauer parameters", "of": {"nucleus": "119Sn"}, "method": {"name": "r²SCAN+rVV10", "program": "dft", "known_error": "In our tests its isomer shifts missed 27 measured ones by 0.12 mm/s on average, and its splittings were typically a quarter off, and too large for tin(II)."}, "notes": ["The parameters are for atoms at rest. Velocities are for the γ ray of 23.87 keV. The splitting has the sign of eQVzz, for the excited level's tabulated quadrupole moment Q of −132 mb (Stone, IAEA, INDC(NDS)-0833, 2021).", "The isomer shift is against CaSnO₃ or SnO₂, from the density at the nucleus by a straight line that is fitted to the measured shifts of 27 sites. How well it ranks similar crystals hasn't been tested.", "Spin–orbit coupling is left out, which can move the gradients at and beside Sn. In our tests it moved some heavy elements' by next to nothing, and Bi's in Bi₂Se₃ by over half.", "The remaining notes are on the crystal's structure and ground state.", "In a crystal of molecules, the gap in r²SCAN+rVV10 was typically 35 to 45% narrower than by G₀W₀ in our tests."], "structure": {"cell": {"a": 9.008, "b": 9.114, "c": 16.204, "beta": 94.36}, "sites": [["Sn", "4e", 0, 0.1966, 0.25], ["O", "8f", 0.0001, 0.0169, 0.3371], ["Se", "8f", 0.1597, 0.0666, 0.8684], ["Cl", "8f", 0.0102, 0.366, 0.3617], ["Cl", "8f", 0.0661, 0.2488, 0.9329], ["Cl", "8f", 0.2378, 0.0606, 0.4772], ["Cl", "8f", 0.2681, 0.1631, 0.2578]], "relaxed_in": "r²SCAN+rVV10", "starting_structure": "a calculated one from the Materials Project"}, "values": {"sites": {"Sn": {"isomer_shift_mm_per_s": 0.54, "quadrupole_splitting_mm_per_s": -0.21, "Vzz_1e21_V_per_m2": 2.35, "asymmetry": 0.77, "Vzz_axis": "along b"}}}, "ground_state": {"method": "r²SCAN+rVV10", "program": "dft", "energy_above_hull_meV_per_atom": 0, "magnetic_order": "none"}, "notes_on_the_results": {"notes": ["By Löwdin's projections, Sn's valence shell holds 0.99 s and 1.67 p electrons, of which the p orbital along the axis of Vzz holds 0.54 electrons, and the two across it 0.56 each on average. These counts move charge from anions to cations, so they compare only between sites with like neighbours, and to about 0.03 electron. In our tests an imbalance of under 0.2 electron followed the gradient poorly. In a few test crystals an s electron was worth about +3.6 mm/s of shift, and a p electron −0.4."]}, "run_times": {"this_property": ["r²SCAN+rVV10 single point with electric field gradients (26 atoms, 72 k-points): 19 s on 16 vCPUs (AMD EPYC).", "r²SCAN+rVV10 single point (26 atoms, 72 k-points): 28 s on 16 vCPUs (AMD EPYC).", "Together these used 13 vCPU-minutes."]}}